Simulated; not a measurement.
{"formula": "Cs4Mn3F10", "space_group": "I4/mmm", "property": "band gap", "method": {"name": "HSE06, without phonons or spin–orbit coupling", "program": "dft"}, "notes": ["Whether the gap is direct is judged in the zone of the magnetic cell, which is twice as large as the crystal's primitive cell and folds its bands.", "Excitations within a partly filled d shell can absorb light far below this gap.", "The remaining notes are on the crystal's structure and ground state.", "r²SCAN+U can choose the wrong magnetic order, or give one to a crystal that really has none."], "values": {"band_gap_eV": 5.61, "gap_type": "indirect", "least_direct_gap_eV": 5.71, "sizes_of_the_largest_moments_within_atomic_spheres_μB": {"Mn": 4.31}}, "structure": {"cell": {"a": 4.336, "c": 32.035}, "sites": [["Cs", "4e", 0, 0, 0.2966], ["Cs", "4e", 0, 0, 0.4323], ["Mn", "2a", 0, 0, 0], ["Mn", "4e", 0, 0, 0.1352], ["F", "4c", 0, 0.5, 0], ["F", "4e", 0, 0, 0.0675], ["F", "4e", 0, 0, 0.2005], ["F", "8g", 0, 0.5, 0.1358]], "relaxed_in": "r²SCAN+U (U = 1.7 eV on Mn)", "starting_structure": "a calculated one from the Alexandria database"}, "ground_state": {"method": "r²SCAN+U", "program": "dft", "energy_above_hull_meV_per_atom": 1, "band_gap_eV": 4.64, "magnetic_order": "antiferromagnetic"}, "notes_on_the_results": {"on_the_method": {"known_error": "We have no test on such salts of divalent manganese, and in our tests on ten ionic halides without moments, to which it gave 4 to 6 eV, HSE06 was 1.1 to 2.6 eV narrower than the measured band gap."}}, "run_times": {"this_property": ["HSE06 single point with band energies (34 atoms, 9 k-points, bands at 6 k-points, spin-polarised): 68 s on 16 vCPUs (Intel Xeon)."]}}